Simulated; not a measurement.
{"material": "amorphous Al₇₆Ti₂₄ oxide", "nominal_atomic_percent": {"Al": 29.01, "O": 61.83, "Ti": 9.16}, "how_its_cells_were_made": "The learned potential PET-MAD-S 1.6 cooled 6 melts of about 99 atoms (starting temperature 3200 to 3300 K) at 70 to 74 K/ps, with its pressure corrected to DFT's, to 45% of their starting temperature, and then to 300 K in a few ps. VASP, in r²SCAN+rVV10 without spin, then relaxed each glass's atoms and volume at 0 K. Springs kept the hot anions from pairing. So fast a quench leaves more disorder than a real glass has, and the composition may really crystallise or unmix.", "cell": "Number 6 of 6. One cell's values scatter about the glass's.", "atoms_in_the_cell": {"Al": 30, "O": 63, "Ti": 9}, "structure": {"method": "A learned potential's quench, last relaxed in r²SCAN+rVV10 by our DFT code.", "cubic_cell_side_angstrom": 10.382, "positions_angstrom": {"Al": [[4.89, 9.86, 7.24], [2.47, 2.81, 3.69], [10.33, 6.51, 0.76], [6.14, 1.58, 10.19], [2.88, 0.79, 6.12], [8.64, 10.14, 10.18], [1.13, 0.61, 3.15], [4.04, 0.72, 1.65], [6.81, 8.43, 8.9], [10.35, 2.06, 0.51], [0.3, 9.01, 5.46], [2.23, 4.11, 0.9], [7.71, 4.31, 5.09], [9.49, 2.97, 3.53], [6.42, 9.57, 1.63], [9.38, 8.82, 2.64], [8.26, 2.39, 8.29], [4.32, 4.33, 9.18], [7.51, 6.82, 1.92], [10.32, 4.09, 6.73], [3.08, 3.67, 6.73], [2.57, 9.02, 3.98], [7.92, 7.6, 4.97], [4.46, 4.83, 2.28], [2.73, 7.72, 6.4], [3.9, 9.2, 9.99], [4.78, 7.45, 2.99], [5.13, 5.72, 5.51], [0.34, 0.87, 7.92], [3.16, 1.47, 9.28]], "O": [[1.36, 7.54, 7.55], [9.64, 3.21, 1.67], [1.87, 0.08, 4.82], [9.96, 2.53, 7.66], [2.39, 8.21, 10.06], [9.47, 3.96, 5.13], [5.02, 7.93, 9.35], [3.66, 2.97, 8.33], [9.43, 5.45, 7.52], [6.37, 9.12, 7.38], [1.59, 4.49, 6.78], [1.63, 7.92, 4.99], [8.87, 5.82, 1.29], [4.64, 9.44, 1.19], [5.87, 5.16, 9.14], [6.99, 7.46, 0.23], [0.25, 0.64, 1.54], [1.89, 9.43, 2.45], [6.51, 2.93, 4.98], [3.26, 5.7, 8.82], [10.03, 9.77, 3.96], [7.68, 1.36, 6.75], [3.98, 4.36, 0.52], [7.88, 3.95, 3.21], [2.05, 1.13, 7.73], [1.38, 5.58, 0.47], [8.93, 1.5, 9.8], [7.5, 9.35, 4.92], [8.6, 8.9, 8.9], [6.37, 8.02, 2.61], [0.04, 8.13, 1.39], [2.87, 2.51, 5.4], [4.19, 8.65, 4.0], [4.2, 6.65, 1.51], [6.76, 10.27, 10.2], [7.51, 3.9, 6.99], [8.41, 1.54, 3.91], [0.73, 2.3, 3.7], [1.56, 2.71, 0.02], [2.68, 0.24, 0.23], [4.11, 6.75, 6.36], [6.97, 2.54, 1.12], [2.87, 1.38, 2.76], [6.45, 2.32, 8.63], [4.28, 0.06, 8.79], [0.3, 10.23, 9.47], [2.63, 4.23, 2.65], [4.77, 1.08, 6.37], [8.27, 9.63, 1.54], [7.0, 6.01, 5.3], [3.33, 9.39, 6.57], [4.48, 1.8, 0.27], [10.07, 10.34, 6.52], [5.02, 3.25, 2.91], [5.81, 0.68, 2.54], [8.33, 4.01, 9.63], [4.8, 4.17, 6.41], [9.39, 7.81, 6.01], [10.29, 6.91, 9.44], [8.63, 7.36, 3.33], [4.76, 5.83, 3.79], [7.58, 6.93, 8.07], [6.41, 5.35, 1.55]], "Ti": [[9.42, 7.41, 7.89], [5.38, 6.49, 0.07], [5.95, 2.46, 6.67], [7.99, 4.1, 1.19], [1.21, 9.57, 0.6], [6.47, 2.33, 3.08], [7.68, 5.11, 8.32], [8.46, 0.38, 5.34], [1.85, 6.7, 9.14]]}}, "density": {"method": "The volume that VASP's r²SCAN+rVV10 gave after the learned potential's quench.", "known_error": "It was 4% from the measured density (root mean square) in 45 oxide glasses and dense films.", "g_per_cm3": 3.34}, "thermal_conductivity": {"method": "Calculated by the harmonic theory of Allen and Feldman, in r²SCAN+rVV10 without spin, by our plane-wave PAW DFT code. That relaxed the cell's atoms again at its volume, to 0.003 eV/Å, and found its force constants by perturbation theory, at 500 eV and Γ. They were interpolated to 4×4×4 wavevectors, with the long-ranged forces of the Born charges. A mode's diffusivity sums its couplings to the others by the heat flux, and we gave that sum's delta function a Gaussian's standard deviation of 1.4 meV, which is four spacings of the lower half of the modes. The modes have Bose–Einstein statistics, and the structure is frozen at every temperature. Anharmonicity, the long free paths of sound waves, any electrons' heat and a film's interfaces are left out.", "known_error": "It usually reads low, and it failed its check on films. For about 55 bulk oxide glasses at room temperature, it gave a median 0.8 of the measured value, and 0.65 to 1.1 for eight in ten. About a quarter of those were measured as diffusivities, which we multiplied by our own heat capacities. For 19 oxide and nitride films the median was 0.8 too, but that range was 0.5 to 1.6, and it predicted the changes between one laboratory's films no better than assuming none. In–Zn and In–Ga–Zn oxides read 0.45 to 0.75, and no oxide of Hf or Zr could be checked. Other temperatures are nearly unchecked, and the cold values can be much lower still, as Si₃N₄'s was at 100 K.", "at_300_k_w_per_m_k": 1.37, "along_x_y_and_z_at_300_k_w_per_m_k": [1.39, 1.34, 1.39], "by_temperature_w_per_m_k": {"100 K": 0.53, "150 K": 0.833, "200 K": 1.07, "250 K": 1.24, "300 K": 1.37, "400 K": 1.54, "500 K": 1.63, "600 K": 1.69}}, "dielectric_response": {"method": "Perturbation theory in r²SCAN+rVV10 by our DFT code, on a shifted 2×2×2 mesh, with the ions' part from the harmonic modes at Γ. One soft mode can dominate that part in a cell.", "known_error": "These weren't themselves checked against measurements. In 356 oxide cells both constants were a median 2% above those of a method in VASP, whose static constant erred by about 25% against measured oxides. That one was 1.6 to 1.8 times too high for five of nine films with much La or Zr, and only 0.4 to 0.6 of the four highest measured constants, those of Nb₂O₅, SrTa₂O₆, LaLuO₃ and a bismuth borate.", "electronic_dielectric_constant": 3.45, "static_dielectric_constant": 12.9, "mean_born_charges_e": {"Al": 2.93, "O": -2.03, "Ti": 4.46}}, "run_times": ["r²SCAN+rVV10 relaxation, perturbation theory with a field and Allen–Feldman sums in our DFT code (102 atoms): 400 s on 16 vCPUs (AMD EPYC)."]}